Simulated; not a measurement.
{"formula": "Ca3MoO6", "space_group": "P2_1/c", "property": "Seebeck coefficient against doping and temperature", "of": {"carriers": "holes"}, "method": {"name": "Boltzmann equation at a constant relaxation time, on r²SCAN's bands with spin–orbit coupling", "program": "The DFT code and BoltzTraP2 26.3.1", "known_error": "In our only tests with gaps over 1 eV in r²SCAN, on three oxides and TiCoSb, whose gaps reach 2.2 eV, it fell short of all 14 measured coefficients, typically by a third."}, "notes": ["BoltzTraP2 interpolated the bands from 209 k-points that symmetry leaves distinct, and misses further points near the edges by about 1 meV.", "Each mass is that of one parabolic band with as many holes and the same conductivity or Seebeck coefficient.", "The values without an axis are for grains of all orientations side by side. In so low a symmetry the axes are the conductivity's principal ones, which are found anew at each doping and temperature.", "While one sign of carrier conducts, the coefficient depends on how the relaxation time changes with energy, and not on its length. The second set of values has scattering in proportion to the density of states, which in doped crystals missed measurements by more, nearly always falling short, and sometimes had the wrong sign.", "Doping only moves the Fermi level in the static crystal's bands, which is crude at 10²¹ per cm³. Phonon drag and polarons are left out, and whether the crystal can be so doped or so heated isn't calculated.", "The remaining notes are on the crystal's structure and ground state.", "The gap in r²SCAN is typically 20 to 30% too narrow, by our tests."], "caution": "Some of these results are doubtful; see the notes after them.", "structure": {"cell": {"a": 5.513, "b": 5.811, "c": 9.677, "beta": 124.51}, "sites": [["Ca", "2a", 0, 0, 0], ["Ca", "4e", 0.2262, 0.0601, 0.7433], ["Mo", "2d", 0.5, 0, 0.5], ["O", "4e", 0.1657, 0.1753, 0.4492], ["O", "4e", 0.2607, 0.725, 0.4279], ["O", "4e", 0.3914, 0.054, 0.2753]], "relaxed_in": "r²SCAN", "starting_structure": "a calculated one from the Alexandria database"}, "values": {"net_doping_per_cm3": [1e+18, 1e+19, 1e+20, 1e+21], "seebeck_coefficient_microvolt_per_K": {"300 K": [779, 581, 383, 191], "600 K": [831, 632, 434, 235], "900 K": [857, 659, 460, 261]}, "seebeck_coefficient_with_scattering_by_density_of_states_microvolt_per_K": {"300 K": [709, 511, 316, 147], "600 K": [808, 610, 412, 219], "900 K": [846, 648, 450, 252]}, "seebeck_coefficient_by_axis_microvolt_per_K": {"best conducting": {"300 K": [767, 569, 372, 180], "600 K": [822, 623, 425, 226], "900 K": [846, 648, 449, 250]}, "second": {"300 K": [808, 610, 412, 212], "600 K": [842, 644, 445, 244], "900 K": [867, 668, 470, 270]}, "third": {"300 K": [787, 588, 391, 202], "600 K": [846, 648, 450, 251], "900 K": [878, 680, 482, 283]}}, "conductivity_over_relaxation_time_1e18_per_ohm_m_s": {"300 K": [0.0048, 0.048, 0.48, 4.5], "600 K": [0.0035, 0.035, 0.35, 3.4], "900 K": [0.0027, 0.027, 0.27, 2.6]}, "conductivity_over_relaxation_time_by_axis_1e18_per_ohm_m_s": {"best conducting": {"300 K": [0.0092, 0.092, 0.91, 8.3], "600 K": [0.0062, 0.062, 0.61, 5.8], "900 K": [0.0046, 0.046, 0.45, 4.3]}, "second": {"300 K": [0.0031, 0.031, 0.31, 3.2], "600 K": [0.0027, 0.027, 0.27, 2.6], "900 K": [0.0022, 0.022, 0.22, 2.1]}, "third": {"300 K": [0.0022, 0.022, 0.21, 2.0], "600 K": [0.0017, 0.017, 0.17, 1.7], "900 K": [0.0015, 0.015, 0.15, 1.4]}}, "fermi_level_below_the_valence_band_top_eV": {"300 K": [-0.17, -0.11, -0.05, 0.02], "600 K": [-0.4, -0.28, -0.16, -0.03], "900 K": [-0.64, -0.46, -0.28, -0.1]}, "conductivity_mass_in_electron_masses": {"300 K": [5.8, 5.8, 5.9, 6.3], "600 K": [8.0, 8.0, 8.0, 8.4], "900 K": [10, 10, 10, 11]}, "seebeck_mass_in_electron_masses": {"300 K": [9.1, 9.1, 9.1, 8.9], "600 K": [6.8, 6.8, 6.8, 6.4], "900 K": [5.6, 5.6, 5.6, 5.3]}, "highest_power_factor_over_relaxation_time_1e10_W_per_m_K2_s": {"300 K": 16, "600 K": 18, "900 K": 18}, "doping_at_that_power_factor_per_cm3": {"300 K": 1e+21, "600 K": 1e+21, "900 K": 1e+21}, "seebeck_coefficient_at_that_power_factor_microvolt_per_K": {"300 K": 191, "600 K": 235, "900 K": 261}, "gap_of_these_bands_eV": 2.77}, "ground_state": {"method": "r²SCAN", "program": "dft", "energy_above_hull_meV_per_atom": 8, "magnetic_order": "none"}, "notes_on_the_results": {"notes": ["The holes are so heavy that they may hop rather than move in bands, which the calculation assumes.", "The bands have a gap of 2.77 eV, against a gap of 2.78 eV without spin–orbit coupling.", "Within 0.3 eV of their top, the valence bands have maxima at the zone-boundary point k = (0.5, 0, 0) (one valley), at the zone-boundary point k = (0, 0.5, 0.5) (one valley, 0.04 eV lower), at the zone-boundary point k = (0.5, 0, 0) (one valley, 0.22 eV lower), at the zone-boundary point k = (0, 0.5, 0) (one valley, 0.28 eV lower) and further off at other points. Here k is in the reciprocal axes of the conventional cell. Valleys with a barrier of under 15 meV between them count as one.", "The highest power factor is sought among the dopings of 10¹⁷ to 10²¹ per cm³ that give the coefficient the carriers' own sign, and leave the Fermi level within 0.5 eV of the gap. At 300, 600 and 900 K it is still rising at one of those limits.", "The remaining notes are on the crystal's structure and ground state.", "The crystal lies 8 meV per atom above another structure of this formula, one from Alexandria in space group R-3."]}, "run_times": {"this_property": ["r²SCAN+SOC single point with band energies, 2 runs (20 atoms, 36 k-points): 21 s (bands at 48 k-points) and 75 s (bands at 201 k-points) on 16 vCPUs (AMD EPYC).", "BoltzTraP2, band interpolation and Boltzmann transport (20 atoms, 22 bands, 209 irreducible k-points): 6 s on 4 vCPUs (AMD EPYC).", "BoltzTraP2, band interpolation and search for valleys (20 atoms, 22 bands, 209 irreducible k-points): 2 s on 4 vCPUs (AMD EPYC).", "Together these used 26 vCPU-minutes."]}}